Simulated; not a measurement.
{"formula": "BaSnBr6", "space_group": "C2/m", "property": "spin–orbit splittings at the band edges", "method": {"name": "r²SCAN with spin–orbit coupling", "program": "dft", "known_error": "In our tests on 11 semiconductors with no atom heavier than tellurium, r²SCAN's split-off energies were typically 5% under the measured ones (in Carrier and Wei, arXiv:cond-mat/0403409), while its gaps are usually too narrow, and its spin splittings have had only one test against measurement (Sakano et al., arXiv:1205.3005)."}, "notes": ["The bands, and so the gap, were made self-consistent with spin–orbit coupling, with no atom moved.", "The crystal has an inversion, which with time reversal keeps every level twofold, so no band's spins are split.", "The remaining notes are on the crystal's structure and ground state.", "The gap of a halide in r²SCAN+rVV10 is typically 25 to 35% too narrow, by our tests."], "structure": {"cell": {"a": 8.195, "b": 10.541, "c": 6.358, "beta": 107.06}, "sites": [["Ba", "2a", 0, 0, 0], ["Sn", "2d", 0, 0.5, 0.5], ["Br", "4i", 0.206, 0, 0.5849], ["Br", "8j", 0.1292, 0.3277, 0.7953]], "relaxed_in": "r²SCAN+rVV10", "starting_structure": "a calculated one from the Alexandria database"}, "values": {"r²SCAN_gap_without_the_coupling_eV": 1.18, "r²SCAN_gap_with_the_coupling_eV": 1.19, "valence_top_at": "Γ", "conduction_bottom_at": "Γ", "valence_spin_splitting_meV": 0, "valence_spin_splitting_coefficient_α_eV_Å": 0, "conduction_spin_splitting_meV": 0, "conduction_spin_splitting_coefficient_α_eV_Å": 0}, "ground_state": {"method": "r²SCAN+rVV10", "program": "dft", "energy_above_hull_meV_per_atom": 60, "magnetic_order": "none"}, "notes_on_the_results": {"notes": ["Without the coupling, neither edge is a threefold level that lies clear of the other bands, so no split-off energy is given.", "The remaining notes are on the crystal's structure and ground state.", "The crystal's strongest bonds, judged by their lengths, formed chains before its relaxation, and now form a three-dimensional network."]}, "run_times": {"this_property": ["r²SCAN single point, 2 runs (8 atoms): 10 s (40 k-points) and 22 s (160 k-points) on 4 vCPUs (Intel Xeon).", "r²SCAN single point with band energies, 2 runs (8 atoms, 40 k-points): 10 s (bands at 5 k-points) and 40 s (bands at 91 k-points) on 4 vCPUs (Intel Xeon).", "r²SCAN+SOC single point with band energies (8 atoms, 40 k-points, with a search for the band edges over many further k-points): 11 s on 16 vCPUs (Intel Xeon).", "Together these used 8.4 vCPU-minutes."]}}